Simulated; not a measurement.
{"formula": "Zr3Fe8Ge", "space_group": "R3m", "property": "plasma frequency and Fermi velocity", "method": {"name": "r²SCAN", "program": "The DFT code and BoltzTraP2 26.3.1", "known_error": "In our tests on 28 metals, its plasma frequencies missed the measured ones by 13% in the median and were mostly too high, most of all in the magnets Fe and FeSn, at 1.7 and 2.6 times the measured."}, "notes": ["BoltzTraP2 interpolated the bands from 826 irreducible k-points. The sums over the Fermi surface are at 300 K, without spin–orbit coupling. The plasma frequency is Drude's, unscreened. All electrons are taken to have one mean free path λ, which isn't calculated. Correlations that make electrons heavier are left out.", "These are the figures of the magnetic order that is given, and can change much with that order.", "The remaining notes are on the crystal's structure and ground state.", "r²SCAN puts the magnetic metals Cr, Fe and Co too low in energy beside many of their compounds, so one that has been made can seem unstable, most of all where that element is among its competing phases.", "r²SCAN can give a metal moments that are too large, or that the real one lacks, and can choose the wrong order."], "structure": {"cell": {"a": 4.965, "c": 24.267}, "sites": [["Zr", "3a", 0, 0, 0], ["Zr", "3a", 0, 0, 0.1279], ["Zr", "3a", 0, 0, 0.5075], ["Fe", "3a", 0, 0, 0.3151], ["Fe", "3a", 0, 0, 0.8154], ["Fe", "9b", 0.1668, 0.8332, 0.3982], ["Fe", "9b", 0.1674, 0.8326, 0.8989], ["Ge", "3a", 0, 0, 0.6305]], "relaxed_in": "r²SCAN", "starting_structure": "a calculated one from the Alexandria database"}, "values": {"plasma_frequency_eV": 1.97, "rms_fermi_velocity_1e5_m_per_s": 2.52, "resistivity_times_mean_free_path_1e-16_ohm_m2": 34.2, "lowest_plasma_frequency_eV": 1.92, "highest_plasma_frequency_eV": 2.07, "resistivity_times_mean_free_path_along_best_axis_1e-16_ohm_m2": 31.8, "resistivity_times_mean_free_path_along_worst_axis_1e-16_ohm_m2": 35.5, "spin_polarisation_of_current_percent": 6}, "ground_state": {"method": "r²SCAN", "program": "dft", "energy_above_hull_meV_per_atom": 115, "magnetic_order": "ferrimagnetic"}, "notes_on_the_results": {"notes": ["The plasma frequency is 1.92 eV in the ab plane and 2.07 along c, with a root mean square of 1.97.", "The resistivity times λ is 35.5 × 10⁻¹⁶ Ω m² in the ab plane and 31.8 along c, with a harmonic mean of 34.2.", "The mean plasma frequency is 1.44 eV for the majority spin and 1.35 eV for the minority spin, which add in squares. In these sums the two spins have 0.15 and 0.19 states per eV and atom, with root-mean-square velocities of 2.77 and 2.31 × 10⁵ m/s. With one relaxation time, the current's spin polarisation is 6%, in favour of the majority spin."]}, "run_times": {"this_property": ["r²SCAN single point with band energies, 9 runs (12 atoms, 512 k-points, spin-polarised): from 16 s (bands at 58 k-points) to 3.0 min (bands at 396 k-points) on 16 vCPUs, summing to 12 min.", "BoltzTraP2, band interpolation and Boltzmann transport, 4 runs (12 atoms, 14 bands): from 5 s (58 irreducible k-points) to 7 s (826 irreducible k-points) on 4 vCPUs (Intel Xeon), summing to 24 s.", "Together these used 3.3 vCPU-hours."]}}